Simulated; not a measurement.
{"formula": "Ca2Ir3ZnGa4", "space_group": "P-4m2", "property": "plasma frequency and Fermi velocity", "method": {"name": "r²SCAN", "program": "The DFT code and BoltzTraP2 26.3.1", "known_error": "In our tests on 28 metals, its plasma frequencies missed the measured ones by 13% in the median and were mostly too high, most of all in the magnets Fe and FeSn, at 1.7 and 2.6 times the measured."}, "notes": ["BoltzTraP2 interpolated the bands from 276 irreducible k-points. The sums over the Fermi surface are at 300 K, without spin–orbit coupling. The plasma frequency is Drude's, unscreened. All electrons are taken to have one mean free path λ, which isn't calculated. Correlations that make electrons heavier are left out."], "structure": {"cell": {"a": 4.103, "c": 10.791}, "sites": [["Ca", "2g", 0, 0.5, 0.2567], ["Ir", "1a", 0, 0, 0], ["Ir", "2g", 0, 0.5, 0.6344], ["Zn", "1b", 0.5, 0.5, 0], ["Ga", "1c", 0.5, 0.5, 0.5], ["Ga", "1d", 0, 0, 0.5], ["Ga", "2g", 0, 0.5, 0.8639]], "relaxed_in": "r²SCAN", "starting_structure": "a calculated one from the Alexandria database"}, "values": {"plasma_frequency_eV": 4.15, "rms_fermi_velocity_1e5_m_per_s": 5.12, "resistivity_times_mean_free_path_1e-16_ohm_m2": 15.3, "lowest_plasma_frequency_eV": 2.94, "highest_plasma_frequency_eV": 4.64, "resistivity_times_mean_free_path_along_best_axis_1e-16_ohm_m2": 12.6, "resistivity_times_mean_free_path_along_worst_axis_1e-16_ohm_m2": 26.9}, "ground_state": {"method": "r²SCAN", "program": "dft", "energy_above_hull_meV_per_atom": 46, "magnetic_order": "none"}, "notes_on_the_results": {"notes": ["The plasma frequency is 4.64 eV in the ab plane and 2.94 along c, with a root mean square of 4.15. On their own k-mesh, these sums have 0.46 states per eV and atom at the Fermi level.", "The resistivity times λ is 12.6 × 10⁻¹⁶ Ω m² in the ab plane and 26.9 along c, with a harmonic mean of 15.3."]}, "run_times": {"this_property": ["r²SCAN single point with band energies (10 atoms, 256 k-points, bands at 50 k-points): 32 s on 4 vCPUs (AMD EPYC).", "r²SCAN single point with band energies, 4 runs (10 atoms, 256 k-points): from 15 s (bands at 126 k-points) to 32 s (bands at 320 k-points) on 16 vCPUs (AMD EPYC), summing to 93 s.", "BoltzTraP2, band interpolation and Boltzmann transport, 3 runs (10 atoms, 10 bands): from 4 s (50 irreducible k-points) to 5 s (276 irreducible k-points) on 4 vCPUs (AMD EPYC), summing to 13 s.", "Together these used 28 vCPU-minutes."]}}